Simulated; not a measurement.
{"fragment": "EtCpH", "formula": "C7H10", "abbreviations": {"EtCpH": "1-ethylcyclopentadiene, C7H10"}, "face": "Rh(100)", "about": "Part of a network of reactions for the thermal atomic layer deposition of Rh on itself. The slab was cut from the crystal at rev-vdW-DF2's lattice (a = 3.811 Å), and is 7.6 Å thick, with its lowest 60% of atoms held. In rev-vdW-DF2 its surface energy is 14% above that of the lowest face that was tried, (111). In rev-vdW-DF2's tests of this slab with Cl, CO and an adatom, a finer k-mesh than the energies' moved an energy of adsorption by up to 0.01 eV (0.6%), a wider cell (where the site was the same) by 0.007 eV (0.4%), and more held layers by 0.02 eV (1.1%), where the percentages are of those energies' mean size.", "method": "Plane-wave PAW DFT. rev-vdW-DF2 made the structures and vibrations, from starts that learned potentials proposed, and r²SCAN+rVV10, optB88-vdW and RPBE are single points on those structures. optB88-vdW is close kin to rev-vdW-DF2, so their agreement shows little, and RPBE has no dispersion, so it binds large fragments too weakly. A star marks what is adsorbed. Each fragment is alone in its cell on a clean face, where a film that grows is crowded and rough. Energies are electronic, with no zero-point energy unless they say so. The slab is Rh80, with its lowest 48 atoms held, in a cell of 1.16 nm² by 25 Å, with a dipole correction. Its k-mesh is 2×2 shifted for structures and 3×3 for energies, which are extrapolated from a Gaussian smearing of 0.2 eV. Each energy had a search for lower electronic states. rev-vdW-DF2's also tested for a magnet, and the other methods have spin only where it found one. Free molecules and solids were relaxed in rev-vdW-DF2 too, in cells and meshes of their own, and each method has one cutoff for them and the slab. Atoms count as bonded within 1.22 times the sum of their covalent radii plus 0.1 Å, and hollows of different stacking aren't told apart. Wavenumbers are with the slab held still, so by the reduced mass the stretch of a bond to one of its atoms is too low, by up to about half where that atom is much the lighter.", "search": "The learned potential PET-MAD relaxed 112 starts, which were made by docking it at random sites. It then tried 96 changes to the lowest. Another learned potential relaxed 144 more starts. DFT relaxed 5 of the proposed structures.", "known_errors": ["Against 9 binding energies of H, O and small molecules on Ru, Rh and Ir, derived from measurements, the mean absolute error was 0.33 eV (29% of the mean size) in rev-vdW-DF2, 0.49 (43%) in r²SCAN+rVV10, 0.33 (29%) in optB88-vdW and 0.29 (25%) in RPBE. In rev-vdW-DF2, all of them were too strong. RPBE's error is mostly that of NH₃ and two alkanes, which it binds too weakly or not at all. In rev-vdW-DF2, 7 differences between them of over 0.2 eV (0.61 on average) were 25% off, and 100% had the right sign. So rev-vdW-DF2 missed our pass mark (0.2 eV and 25%, with differences under 50% off and 85% right in sign). Trends between faces are barely tested. No measured case had a halogen, a precursor or a large ligand, or was on Mo or a compound.", "A random 75 early fragments were searched again, about three times as hard and from another seed. In rev-vdW-DF2 that found a state over 0.1 eV lower (3% of a mean formation energy) in 6 of them, by at most 0.8 eV. The larger ones among them had had about 50 to 65 starts on PET-MAD, where later ones have 112."], "first_starts_that_became_something_else_on_PET-MAD": {"cyclo[C(CH2CH3)CH2CCHCH]* + H*": 5, "cyclo[C(CH2CH3)CH2CHCCH]* + H*": 4, "cyclo[C(CH2CH3)CCHCHCH2]* + H*": 1}, "adsorption_energy_eV": {"reaction": "EtCpH(g) → EtCpH*", "rev-vdW-DF2": -2.67, "r²SCAN+rVV10": -3.09, "optB88-vdW": -2.6, "RPBE": -0.78, "range": "2.31 eV, 101% of their mean size (0.49 eV without RPBE)", "signs": "agree"}, "formation_energy_eV": {"reaction": "7 CH4(g) → EtCpH* + 9 H2(g)", "rev-vdW-DF2": 4.44, "r²SCAN+rVV10": 4.93, "optB88-vdW": 4.48, "RPBE": 7.17, "range": "2.73 eV, 52% of their mean size (0.49 eV without RPBE)", "signs": "agree"}, "desorption": {"about": "Whole, by detailed balance with an ideal gas, assuming that every collision sticks with no barrier, on 15 sites a nm². It may react sooner. The adsorbate's atoms vibrate harmonically on a rigid slab, with imaginary modes and those under 50 cm⁻¹ raised to that, which understates the entropy of what is loosely bound.", "°C": [200, 300, 400], "rev-vdW-DF2_zero_point_change_on_adsorbing_eV": -0.05, "free_energy_of_adsorption_at_10_Pa_eV": {"rev-vdW-DF2": [-1.29, -1.0, -0.71], "r²SCAN+rVV10": [-1.72, -1.42, -1.13], "optB88-vdW": [-1.22, -0.92, -0.63], "RPBE": [0.6, 0.89, 1.18]}, "log10_rate_constant_per_s": {"rev-vdW-DF2": [-9.9, -4.9, -1.4], "r²SCAN+rVV10": [-14.4, -8.6, -4.6], "optB88-vdW": [-9.1, -4.2, -0.9], "RPBE": [10.3, 11.7, 12.7], "range": [24.7, 20.3, 17.3], "range_without_RPBE": [5.3, 4.4, 3.7]}}, "in_rev-vdW-DF2": {"bonded": "C to 1 Rh (×4)", "bonds_to_the_slab_Å": {"C8–Rh(s)": [2.14], "C9–Rh(s)": [2.15], "C11–Rh(s)": [2.16], "C13–Rh(s)": [2.12]}, "own_bonds_Å": {"C1–C5": 1.53, "C5–C8": 1.52, "C8–C9": 1.49, "C9–C11": 1.48, "C11–C13": 1.48, "C8–C15": 1.53, "C13–C15": 1.52}, "bader_charge_e": -0.18, "bader_charges_e": {"C1": 0.02, "C5": 0.04, "C8": -0.07, "C9": -0.11, "C11": -0.1, "C13": -0.09, "C15": 0.03}, "work_function_eV": {"clean": 5.37, "with_it": 4.56}, "d_band_centre_of_the_bonded_atoms_when_clean_eV": -1.69, "largest_move_of_a_slab_atom_Å": 0.06, "wavenumbers_cm-1": "65 85 106 116 144 220 243 266 332 385 424 476 542 596 702 729 736 756 844 883 903 919 938 951 1001 1018 1034 1085 1097 1143 1203 1220 1232 1247 1290 1302 1351 1387 1398 1422 1436 2780 2786 2848 2866 2938 2950 2969 2973 3013 3013", "poses_and_their_eV_above_it_on_the_structures_mesh": [["C to 1 Rh (×2); C to 2 Rh (×2)", -0.01], ["C to 1 Rh (×4)", 0.0], ["C to 1 Rh (×4)", 0.03], ["C to 1 Rh (×2); C to 2 Rh (×2)", 0.04]], "structure_Å": "C1 0.00 0.00 3.22; H2 0.42 0.77 3.88; H3 0.62 -0.02 2.30; H4 0.11 -0.97 3.71; C5 -1.46 0.27 2.88; H6 -2.05 0.30 3.83; H7 -1.89 -0.58 2.31; C8 -1.74 1.57 2.15; C9 -3.16 1.98 1.98; H10 -3.94 1.42 2.53; C11 -3.22 3.46 1.98; H12 -4.04 3.97 2.52; C13 -1.84 3.97 2.08; H14 -1.70 4.96 2.52; C15 -1.00 2.82 2.63; H16 0.07 2.85 2.38; H17 -1.06 2.84 3.75; Rh(s) -1.27 1.43 0.06; Rh(s) -3.93 1.45 0.04; Rh(s) -3.93 4.12 0.05; Rh(s) -1.28 4.16 0.04"}, "run_times": ["a search for a fragment's poses with the learned potential PET-MAD (97 atoms): 770 s on 16 vCPUs (AMD EPYC).", "relaxations with a learned potential, and not DFT (97 atoms): 34 s on one shared H100.", "rev-vdW-DF2 relaxation of a slab, 6 runs (80 to 97 atoms): 67 to 282 s each on 16 vCPUs (AMD EPYC, Intel Xeon).", "rev-vdW-DF2 single point on a slab, with a search for lower electronic states, 4 runs (80 to 97 atoms): 36 to 843 s each on 16 vCPUs (AMD EPYC, Intel Xeon).", "r²SCAN+rVV10 single point on a slab, with a search for lower electronic states, 2 runs (80 to 97 atoms): 157 to 731 s each on 16 vCPUs (AMD EPYC, Intel Xeon).", "optB88-vdW single point on a slab, with a search for lower electronic states, 2 runs (80 to 97 atoms): 60 to 129 s each on 16 vCPUs (AMD EPYC, Intel Xeon).", "RPBE single point on a slab, with a search for lower electronic states, 2 runs (80 to 97 atoms): 43 to 153 s each on 16 vCPUs (AMD EPYC, Intel Xeon).", "rev-vdW-DF2 force constants of an adsorbate by finite differences in the DFT code, 3 runs (97 atoms): 814 to 2,383 s each on 16 vCPUs (AMD EPYC, Intel Xeon)."]}